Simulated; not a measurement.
{"reaction": "[TiO(OH)₄]²⁻ + C₆H₆O ⇌ [TiO(C₆H₅O)(OH)₃]²⁻ + H₂O", "what": "Exchange of hydroxide, oxide or water for C₆H₆O, to give Ti(IV) with 1 × phenolate, at a net charge of −2", "ligand": {"name": "phenolate", "as_a_neutral_molecule": "C₆H₆O", "SMILES_without_its_movable_protons,_and_with_its_donors_numbered": "[O-:1]c1ccccc1"}, "about": "An equilibrium in water at 25 °C and infinite dilution, of the sort that decides what wet etches, cleans and polishes dissolve and keep in solution. A complex here has one central atom, and is given in its lowest form found, with whatever number of bound waters that has. Ions and ligands are crossed to fill series, so many of these species would really precipitate, polymerise or react further, or form too slowly to be seen, and none of that is considered.", "series": ["Exchange of hydroxide, oxide or water for C₆H₆O, to give M(IV) with 1 × phenolate, at a net charge of −2", "Exchange of hydroxide, oxide or water for L, with a charge of 0, to give Ti(IV) with 1 × L, at a net charge of −2", "Exchange of hydroxide, oxide or water for C₆H₆O, to give Ti(IV) with n × phenolate, at a net charge of −2", "Exchange of hydroxide, oxide or water for C₆H₆O, to give Ti(IV) with 1 × phenolate, at a net charge of q"], "method": {"solvent": "There are two models of the water, both inside a continuum. The fuller one gives each solute 12 explicit outer waters, beyond any that are bound to its centre. The other has no outer waters. The continuum has no hydrogen bonds, and hydrates small or highly charged ions too weakly, so without outer waters a reaction that neutralises charge is often too favourable by many powers of ten.", "structures": "The learned potential OrbMol-v2, with a cheap continuum and corrections from DFT, searched the number of bound waters, the donors, the protons' places, the shape and the conformation. The lowest forms were then relaxed in B3LYP-D4 by PySCF, in C-PCM water with SMD's radii, with def2-SVP on H to F, def2-TZVP on heavier atoms (less the main groups' f functions), and diffuse functions on N, chalcogens and halogens. They were ranked by their free energy in ωB97M-V, the main method, less 8 kJ/mol for each bound water, which is our estimate of its gain from outer waters. The lowest was given outer waters, as were any close second and any likely form with one or two more bound waters, which may last only among outer ones. The lowest of those was then taken, by that method and the potential's vibrations, or by DFT's own where those were in doubt. It's used in every method. The model with no outer waters uses the form from which that cluster was begun, which needn't be its own lowest. Except under its clusters, a species is described below as it is with no outer waters.", "outer_waters": "The learned potential searched about 250 arrangements of the outer waters on that form, and B3LYP-D4 relaxed the whole of the likeliest cluster in which the solute keeps its protons and ligands. Its vibrations are from one-sided differences of DFT's forces, less the potential's estimate of their anharmonic error. A solute X has the chemical potential of X(H₂O)₁₂, less that of (H₂O)₁₂ at a twelfth of the liquid's concentration. One minimum so stands for the liquid's many arrangements. Bound waters may come off as it relaxes, which leaves more than 12 outer ones, and those further ones are subtracted at water's own chemical potential. The solute's conformation isn't searched again among the waters, so it may keep an inner hydrogen bond that they would really open. A free ligand, or an ion with only water's ligands, usually has the mean of two or three independent searches. Any CCSD(T) value with outer waters is ωB97M-V's, plus what CCSD(T) changes in the reaction without them, in which each proton is for this counted as H₃O⁺ less H₂O. There is none if a species has another form among the waters.", "free_energies": "All methods share the terms for nuclear motion: a rigid rotor with B3LYP-D4's unscaled harmonic vibrations, from differences of its forces, with Grimme's free-rotor entropy for modes under about 100 cm⁻¹. Small imaginary wavenumbers, which waters' nearly free turns often give, count as real. The terms include the spin's multiplicity and the symmetry number, which for a complex and its clusters is that of its donors on the nearest ideal polyhedron, halved if it's chiral and its ligand isn't. A linear complex has the whole molecule's, if that is larger. Other forms, conformers and orbital degeneracy aren't counted. Solutes are at 1 mol/L, and water is the pure liquid.", "stand_ins": "So it searched again, with a closed-shell element standing in for the centre, for the forms and outer waters of [TiO(OH)₄]²⁻, and for the forms and outer waters of [TiO(C₆H₅O)(OH)₃]²⁻. DFT relaxed both results with the real element, and the second was taken if it was clearly lower or a new form.", "energies": "Final energies are single points by PySCF, in the def2-TZVPD basis with density fitting, in SMD's continuum of water at 25 °C, with SMD18's radii for Br and I and at least 2 Å for each metal. Elements past Kr have def2's scalar-relativistic core potentials, and there is no other relativity, no spin–orbit coupling and no counterpoise correction. The second continuum is C-PCM, with 1.2 times the van der Waals radii (1.32 Å for H, and at least 2.4 Å for metals) and no surface tensions. The values in a vacuum are on the same structures. There most ions with two or more negative charges don't bind their last electrons, which only the basis holds in. CCSD(T) is a composite estimate of its basis limit in a vacuum, with ωB97M-V's solvation energy added: Hartree–Fock in quadruple zeta, MP2's correlation extrapolated from triple and quadruple zeta (both by PySCF), and Psi4's DLPNO-CCSD(T) less its local MP2 in triple zeta, with its normal cut-offs, but for a tight one on pairs and looser ones on triples. The bases are jun-cc-pV(n+d)Z for H, B to F and Al to Cl, cc-pwCVnZ for the d block, and aug-cc-pwCVnZ less its highest diffuse shell for the heavier p block, with core potentials from Cu on. The d block's outer cores and the heavier p block's d shells are correlated, and other cores are frozen. On 14 small reactions of ours, the local approximation was 0.014 eV (0.6% of their mean size) from canonical CCSD(T) on average, and at most 0.04 eV (3%), and bound every complex a little too weakly. The local approximation can err more for a metal's oxo ions than for other species. On seven such reactions it was within 0.04 eV of canonical CCSD(T) for four, and off by 1.0, 2.2 and 2.3 powers of ten for the rest, the last being for HMnO₄'s pKa with no outer waters, which it puts at −2.0 against the canonical −4.3 (about 50% off).", "water": "With outer waters, a water molecule's chemical potential is the step from (H₂O)₁₂ to (H₂O)₁₃, by the means of about 16 searches of each. Without them, it's that of one molecule in the continuum, at 55.34 mol/L.", "properties": "Charges, spins and Wiberg's bond orders are of ωB97M-V's orbitals in SMD, in intrinsic atomic orbitals that are built on the free atoms' Hartree–Fock orbitals. The frontier levels are that calculation's too, where the lowest empty one is often a diffuse state, and the dipole is about the centre of mass.", "tests": "Of 464 species that were searched again with twice the starts, 13 came out over 14 kJ/mol lower with outer waters, which is 2.5 powers of ten in a constant, and 13 as much higher. The largest fall was 25 kJ/mol. Of 925 searches of outer waters on ions that had several, 1 ended over 25 kJ/mol above their middle one, or the lower of two. Such a stray is left out, but wouldn't be noticed in a complex with a ligand, which nearly always has only one. In 189 reactions with no outer waters, ωB97M-V/def2-QZVPPD was 2.9 kJ/mol from the main method on average (4.2% of their free energies' mean size). In 189 reactions with no outer waters, ωB97M-V by Psi4 was 0.9 kJ/mol from the main method on average (1.3% of their free energies' mean size).", "runs": "The runs below include those on rival forms, whose warnings needn't apply to the forms that are used."}, "results": [{"model": "with 12 outer waters", "equation": "[TiO(OH)₄]²⁻ + C₆H₆O ⇌ [TiO(C₆H₅O)(OH)₃]²⁻ + H₂O", "known_error": "We found too few measured constants of this sort to check it. As a rough guide, this is the check of our binding constants. Against 553 binding constants that were measured, or follow from measured constants, ωB97M-V's values with 12 outer waters were 2.5 powers of ten off on average (50% of their mean size), with a mean error of +1.8.", "scatter": "Independent searches of one solute's outer waters scatter by about 6 kJ/mol, which here is a standard deviation of about 1.4 in the value.", "log₁₀ K of exchange": {"ωB97M-V": 1.4, "PBE0-D3(BJ)": 1.7, "r²SCAN-D4": 1.6, "CCSD(T)": 2.1}, "agreement": "The 4 methods agree in sign, and span 0.7, or 50% of ωB97M-V's value. They share the structures and the model of the water, whose errors aren't in that spread."}, {"model": "with no outer waters", "equation": "[TiO(OH)₄]²⁻ + C₆H₆O ⇌ [TiO(C₆H₅O)(OH)₃]²⁻ + H₂O", "known_error": "We found too few measured constants of this sort to check it. As a rough guide, this is the check of our binding constants. Against 553 binding constants that were measured, or follow from measured constants, ωB97M-V's values with no outer waters were 9.3 powers of ten off on average (185% of their mean size), with a mean error of +9.3.", "log₁₀ K of exchange": {"ωB97M-V": 2.6, "PBE0-D3(BJ)": 3.2, "r²SCAN-D4": 3.3, "LC-ωPBE-D3(BJ)": 2.9, "CCSD(T)": 3.3}, "agreement": "The 5 methods agree in sign, and span 0.7, or 27% of ωB97M-V's value. They share the structures and the model of the water, whose errors aren't in that spread.", "in_another_continuum": {"ωB97M-V in C-PCM": 3.9}}], "free_energy's_parts_kJ_per_mol": {"ωB97M-V energy in a vacuum": -112.9, "ωB97M-V SMD solvation": 82.6, "B3LYP-D4 nuclear motion, with spin and symmetry": 15.5, "total with no outer waters": -14.9, "ωB97M-V change to the model with outer waters": 6.7, "total with 12 outer waters": -8.2}, "species": [{"species": "[TiO(OH)₄]²⁻", "spin": "singlet", "coordination_number": 5, "shape": "distorted square pyramidal", "bonds_to_the_centre": [{"donor": "O", "B3LYP-D4_lengths_Å": [1.699], "ωB97M-V_bond_orders": [1.61]}, {"donor": "OH", "B3LYP-D4_lengths_Å": [1.986, 1.986, 1.986, 1.987], "ωB97M-V_bond_orders": [0.59, 0.59, 0.59, 0.59]}], "ωB97M-V_charges_e": {"Ti": 1.4, "OH, on average": -0.62, "O": -0.92}, "most_positive_proton": {"on": "O", "ωB97M-V_charge_e": 0.368, "B3LYP-D4_bond_length_Å": 0.968}, "ωB97M-V_levels_eV": {"highest filled": -9.568, "lowest empty": 0.931}, "ωB97M-V_dipole_D": 0.62, "ωB97M-V_SMD_solvation_energy_kJ_per_mol": -952.8, "CCSD_T1_diagnostic": 0.0246, "B3LYP-D4_zero_point_energy_kJ_per_mol": 137.0, "symmetry_number": 4, "searched": {"relaxations by the learned potential": 528, "constitutions ranked by DFT": 25, "forms that DFT began to relax": 16}, "other_forms": [{"form": "[Ti(OH)₆]²⁻", "spin": "singlet", "shape": "octahedral", "donors": {"OH": 6}, "free_energy_above_it_with_no_outer_waters_kJ_per_mol": {"ωB97M-V": 21.9, "PBE0-D3(BJ)": 25.0, "r²SCAN-D4": 15.3, "LC-ωPBE-D3(BJ)": 30.5}}, {"form": "[TiO₂(OH)₂]²⁻", "spin": "singlet", "shape": "tetrahedral", "donors": {"OH": 2, "O": 2}, "free_energy_above_it_with_no_outer_waters_kJ_per_mol": {"ωB97M-V": 20.9, "PBE0-D3(BJ)": 13.7, "r²SCAN-D4": 19.2, "LC-ωPBE-D3(BJ)": 15.7}}], "forms_compared_with_outer_waters": {"about": "Each is from its own search, and as DFT left it. Their free energies are by ωB97M-V and the learned potential's vibrations, and are unsure by about 10 kJ/mol. ", "forms": [{"form": "[TiO(OH)₄]²⁻", "spin": "singlet", "shape": "square pyramidal", "donors": {"OH": 4, "O": 1}, "free_energy_kJ_per_mol": 0}, {"form": "[Ti(OH)₆]²⁻", "spin": "singlet", "shape": "octahedral", "donors": {"OH": 6}, "free_energy_kJ_per_mol": 19}]}, "its_clusters_with_outer_waters": [{"hydrogen_bonds_given_to_the_outer_waters": 1, "hydrogen_bonds_taken_from_them": 8, "ωB97M-V_charge_on_them_e": -0.67, "B3LYP-D4_bonds_to_the_centre_Å": {"O": [1.688], "OH": [1.976, 1.983, 1.992, 2.008]}, "ωB97M-V_chemical_potential_less_that_with_no_outer_waters_kJ_per_mol": -42.1}, {"hydrogen_bonds_given_to_the_outer_waters": 4, "hydrogen_bonds_taken_from_them": 10, "ωB97M-V_charge_on_them_e": -0.76, "B3LYP-D4_bonds_to_the_centre_Å": {"O": [1.701], "OH": [1.979, 1.98, 1.982, 1.982]}, "ωB97M-V_chemical_potential_less_that_with_no_outer_waters_kJ_per_mol": -54.4}]}, {"species": "C₆H₆O", "spin": "singlet", "most_positive_proton": {"on": "O", "ωB97M-V_charge_e": 0.419, "B3LYP-D4_bond_length_Å": 0.97}, "ωB97M-V_most_negative_donor's_charge_e": -0.57, "ωB97M-V_levels_eV": {"highest filled": -8.625, "lowest empty": 1.173}, "ωB97M-V_dipole_D": 1.96, "ωB97M-V_SMD_solvation_energy_kJ_per_mol": -23.2, "CCSD_T1_diagnostic": 0.0111, "B3LYP-D4_zero_point_energy_kJ_per_mol": 273.9, "symmetry_number": 1, "searched": {"relaxations by the learned potential": 132, "constitutions ranked by DFT": 1, "forms that DFT began to relax": 1}, "its_clusters_with_outer_waters": [{"hydrogen_bonds_given_to_the_outer_waters": 1, "hydrogen_bonds_taken_from_them": 2, "ωB97M-V_charge_on_them_e": 0.02, "ωB97M-V_chemical_potential_less_that_with_no_outer_waters_kJ_per_mol": 15.0}, {"hydrogen_bonds_given_to_the_outer_waters": 1, "hydrogen_bonds_taken_from_them": 2, "ωB97M-V_charge_on_them_e": 0.0, "ωB97M-V_chemical_potential_less_that_with_no_outer_waters_kJ_per_mol": 13.9}, {"hydrogen_bonds_given_to_the_outer_waters": 1, "hydrogen_bonds_taken_from_them": 2, "ωB97M-V_charge_on_them_e": 0.0, "ωB97M-V_chemical_potential_less_that_with_no_outer_waters_kJ_per_mol": 15.1}]}, {"species": "[TiO(C₆H₅O)(OH)₃]²⁻", "spin": "singlet", "coordination_number": 5, "shape": "distorted square pyramidal", "opposite_each_other": ["OH and phenolic O of C₆H₅O"], "bonds_to_the_centre": [{"donor": "phenolic O of C₆H₅O", "B3LYP-D4_lengths_Å": [2.033], "ωB97M-V_bond_orders": [0.47]}, {"donor": "O", "B3LYP-D4_lengths_Å": [1.694], "ωB97M-V_bond_orders": [1.64]}, {"donor": "OH", "B3LYP-D4_lengths_Å": [1.968, 1.969, 1.976], "ωB97M-V_bond_orders": [0.61, 0.62, 0.61]}], "ωB97M-V_charges_e": {"Ti": 1.39, "C₆H₅O": -0.69, "OH, on average": -0.6, "O": -0.9}, "most_positive_proton": {"on": "O", "ωB97M-V_charge_e": 0.373, "B3LYP-D4_bond_length_Å": 0.968}, "ωB97M-V_levels_eV": {"highest filled": -7.872, "lowest empty": 0.93}, "ωB97M-V_dipole_D": 15.71, "ωB97M-V_SMD_solvation_energy_kJ_per_mol": -862.7, "CCSD_T1_diagnostic": 0.0212, "B3LYP-D4_zero_point_energy_kJ_per_mol": 351.2, "symmetry_number": 1, "searched": {"relaxations by the learned potential": 352, "constitutions ranked by DFT": 28, "forms that DFT began to relax": 18}, "B3LYP-D4_harmonic_wavenumbers_cm⁻¹": "23 52 63 86 126 141 198 220 236 254 268 275 284 286 312 427 445 477 496 518 534 584 596 617 630 662 711 783 839 852 867 912 992 999 1010 1038 1083 1145 1161 1300 1308 1353 1474 1507 1611 1639 3163 3168 3179 3190 3195 3801 3811 3812", "B3LYP-D4_atoms_Å": "Ti 0.000 0.000 0.000; O -1.054 -1.333 -1.117; C -1.265 -2.640 -1.005; C -1.327 -3.292 0.251; C -1.558 -4.668 0.332; C -1.734 -5.437 -0.824; C -1.675 -4.803 -2.073; C -1.444 -3.430 -2.167; H -1.199 -2.700 1.160; H -1.603 -5.145 1.316; H -1.913 -6.513 -0.755; H -1.809 -5.387 -2.988; H -1.396 -2.939 -3.143; O 1.393 -1.385 0.112; O -0.876 0.051 1.449; O -0.771 1.326 -1.245; O 1.501 1.255 0.223; H 1.085 -2.301 0.061; H -1.645 1.069 -1.573; H 1.233 2.174 0.365", "its_clusters_with_outer_waters": [{"hydrogen_bonds_given_to_the_outer_waters": 2, "hydrogen_bonds_taken_from_them": 9, "ωB97M-V_charge_on_them_e": -0.66, "B3LYP-D4_bonds_to_the_centre_Å": {"phenolic O of C₆H₅O": [2.063], "O": [1.68], "OH": [1.942, 1.99, 1.994]}, "ωB97M-V_chemical_potential_less_that_with_no_outer_waters_kJ_per_mol": -36.0}], "the_first_cluster's_B3LYP-D4_atoms_Å": "Ti 0.000 0.000 0.000; O -1.121 -1.482 -0.896; C -1.242 -2.785 -0.589; C -1.118 -3.252 0.738; C -1.257 -4.613 1.028; C -1.525 -5.537 0.013; C -1.656 -5.079 -1.305; C -1.516 -3.724 -1.607; H -0.920 -2.536 1.536; H -1.156 -4.951 2.063; H -1.632 -6.600 0.243; H -1.869 -5.788 -2.111; H -1.620 -3.373 -2.636; O 1.418 -1.395 0.050; O -0.602 0.129 1.563; O -1.156 1.197 -1.098; O 1.424 1.310 -0.160; H 1.089 -2.293 0.209; H -2.059 0.870 -1.251; H 1.278 2.129 0.362; O -0.276 1.587 -3.610; H 0.642 1.890 -3.416; H -0.654 1.484 -2.694; O 0.855 3.700 1.223; H 1.484 4.398 0.987; H 0.081 3.836 0.617; O 4.671 -2.967 -1.324; H 4.498 -2.455 -0.498; H 3.943 -2.687 -1.908; O -1.283 3.758 -0.465; H -1.249 2.787 -0.727; H -1.104 4.246 -1.282; O -0.964 -1.071 3.941; H -1.313 -1.952 3.741; H -0.835 -0.646 3.051; O 2.357 -1.656 -2.465; H 2.041 -1.552 -1.524; H 1.532 -1.525 -2.991; O -0.152 -1.182 -3.546; H -0.556 -1.303 -2.657; H -0.166 -0.204 -3.677; O -3.462 -0.534 -1.861; H -2.620 -0.962 -1.563; H -3.399 -0.517 -2.827; O 4.165 1.117 -0.148; H 3.177 1.192 -0.102; H 4.323 0.882 -1.087; O 3.969 -1.440 0.913; H 3.002 -1.463 0.679; H 4.217 -0.532 0.623; O 2.169 2.354 -2.586; H 1.877 1.999 -1.706; H 2.900 1.753 -2.838; O 4.111 0.349 -2.862; H 3.494 -0.429 -2.773; H 4.796 0.083 -3.493"}], "run_times": ["a search by a learned potential (OrbMol-v2, with a cheap continuum), with single points by B3LYP-D4 in C-PCM water in PySCF, 3 runs (3 to 13 atoms): 18 to 106 s each on 8 vCPUs (AMD EPYC).", "relaxation of the likeliest forms by B3LYP-D4 in C-PCM water, in PySCF, 6 runs (13 to 26 atoms): 86 to 961 s each on 8 vCPUs (AMD EPYC).", "a search by a learned potential (OrbMol-v2, with a cheap continuum), with single points and forces by B3LYP-D4 in C-PCM water in PySCF, 2 runs (16 to 26 atoms): 226 to 714 s each on 8 vCPUs (AMD EPYC).", "a search by a learned potential (OrbMol-v2, with a cheap continuum and a closed-shell stand-in for the centre), with single points by B3LYP-D4 in C-PCM water in PySCF (13 atoms): 100 s on 8 vCPUs (Intel Xeon).", "a search by a learned potential (OrbMol-v2, with a cheap continuum and a closed-shell stand-in for the centre), with single points and forces by B3LYP-D4 in C-PCM water in PySCF, 2 runs (16 to 26 atoms): 218 to 826 s each on 8 vCPUs (AMD EPYC).", "relaxation of the likeliest forms by B3LYP-D4 in C-PCM water, in PySCF, 2 runs (3 to 13 atoms): 17 to 45 s each on 4 vCPUs (AMD EPYC).", "vibrations by B3LYP-D4 in C-PCM water, in PySCF, 4 runs (3 to 13 atoms): 5 to 254 s each on 4 vCPUs (AMD EPYC).", "def2-TZVPD single points in PySCF, in four functionals in SMD water, and in ωB97M-V also in C-PCM and a vacuum, 11 runs (3 to 20 atoms): 11 to 1,130 s each on 4 vCPUs (AMD EPYC).", "vibrations by B3LYP-D4 in C-PCM water, in PySCF, 2 runs (13 to 20 atoms): 153 to 467 s each on 16 vCPUs (AMD EPYC).", "a search for forms with more bound waters by a learned potential (OrbMol-v2, with a cheap continuum), with single points by B3LYP-D4 in C-PCM water in PySCF, 2 runs (16 to 26 atoms): 36 to 163 s each on 8 vCPUs (AMD EPYC).", "a search of outer waters by a learned potential (OrbMol-v2, with a cheap continuum), 9 runs (46 to 59 atoms): 500 to 1,723 s each on 32 vCPUs (AMD EPYC, Intel Xeon).", "relaxation with outer waters by B3LYP-D4 in C-PCM water, in PySCF, 15 runs (46 to 59 atoms): 419 to 1,772 s each on 16 vCPUs (AMD EPYC, Intel Xeon).", "a search of outer waters by a learned potential (OrbMol-v2, with a cheap continuum), with a closed-shell stand-in for the centre, 6 runs (46 to 59 atoms): 797 to 1,456 s each on 32 vCPUs (AMD EPYC, Intel Xeon).", "def2-TZVPD single points in PySCF, in three functionals in SMD water, 7 runs (46 to 49 atoms): 683 to 1,039 s each on 16 vCPUs (AMD EPYC).", "vibrations with outer waters by B3LYP-D4 in C-PCM water, in PySCF, 10 runs (46 to 56 atoms): 971 to 3,060 s each on 32 vCPUs (AMD EPYC, Intel Xeon).", "def2-TZVPD single points in PySCF, in three functionals in SMD water, 2 runs (56 to 59 atoms): 1,270 to 1,284 s each on 32 vCPUs (Intel Xeon)."]}